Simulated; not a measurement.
{"formula": "YBiTe3", "space_group": "P2_1/m", "property": "lattice thermal conductivity", "of": {"temperature_K": 300}, "method": {"name": "the phonons' Boltzmann equation with three-phonon, four-phonon and isotope scattering, and wave-like tunnelling between branches, on forces from r²SCAN+rVV10", "program": "The DFT code, phono3py 4.13 and FourPhonon 1.3, with our own scripts for the force constants", "known_error": "In our test of r²SCAN near 300 K on 44 crystals that are bonded in three dimensions, it lay typically 13% above single crystals' measured values and 50% above polycrystals', and one in ten was off by a factor of 2."}, "notes": ["The crystal is taken as perfectly ordered, and any mixing of its elements on one kind of site, as in a solid solution, would usually lower the conductivity, and greatly if their masses differ widely.", "The conductivity is a mean over directions, for the perfect lattice as it is at 0 K, whether or not that survives to this temperature.", "The force constants were fitted to the forces in 142 randomly displaced supercells, with Born charges found by perturbation theory with r²SCAN.", "The strongest bonds set the cubic forces' share, which says little of a loosely held atom.", "The carriers' medians are weighted by the heat that each mode carries, and that of the free path needn't be the product of the other two. These medians follow whichever modes still carry the heat, so more scattering can raise them.", "The carriers' speed along a direction is only its part that way, and the figures that name no direction are of the mean.", "Branches are counted from the lowest at each wavevector.", "The phonons' mesh has 945 wavevectors, and a listed mode's share of the heat is that of all its equivalent wavevectors together. The modes nearest Γ also stand for the longer waves that the mesh misses, so their shares, and those of the lowest frequencies, depend on the mesh.", "Tunnelling between branches is in the conductivity, and is left out of the shares of the heat and of the medians.", "An element's sites are numbered in the order in which the structure lists them.", "Wavevectors q are in the reciprocal axes of the conventional cell.", "The vibrations are calculated without spin–orbit coupling, which can shift them with such heavy atoms.", "The remaining notes are on the crystal's structure and ground state.", "The ground state's two gaps alone don't show whether spin–orbit coupling has inverted the bands.", "Without spin–orbit coupling, the gap in r²SCAN+rVV10 of a compound of Pb, Bi or Po can be far wider than the real one, as it is in PbTe and Bi₂Te₃.", "With spin–orbit coupling a gap in r²SCAN+rVV10 is usually too narrow, unless the bands are inverted, so it needn't be nearer the real one than the gap without."], "caution": "The crystal's structure or ground state is in some doubt; see the notes after the results.", "structure": {"cell": {"a": 7.573, "b": 4.362, "c": 11.111, "beta": 101.67}, "sites": [["Y", "2e", 0.2341, 0.25, 0.4897], ["Bi", "2e", 0.3564, 0.25, 0.8558], ["Te", "2e", 0.5407, 0.25, 0.3454], ["Te", "2e", 0.7558, 0.25, 0.9869], ["Te", "2e", 0.9704, 0.25, 0.6698]], "relaxed_in": "r²SCAN+rVV10", "starting_structure": "a calculated one from the Alexandria database"}, "values": {"conductivity_W_per_m_K": 1.4, "conductivity_by_axis_W_per_m_K": {"a": 1.0, "b": 2.0, "c": 1.1}, "principal_conductivities_W_per_m_K": [0.92, 1.3, 2.0], "isotopically_pure_conductivity_W_per_m_K": 1.4, "conductivity_in_100_nm_grains_W_per_m_K": 0.91, "conductivity_by_axis_within_one_100_nm_grain_W_per_m_K": {"a": 0.6, "b": 1.4, "c": 0.64}, "frequency_below_which_heat_is_carried_in_100_nm_grains_cm-1": {"50%": 30, "90%": 99}, "percent_of_heat_by_the_lowest_three_branches_in_100_nm_grains": 58, "lattice_thermal_diffusivity_mm2_per_s": 1.2, "isochoric_heat_capacity_MJ_per_m3_K": 1.13, "heat_carriers": {"median_free_path_nm": 44, "median_speed_km_per_s": 1.4, "median_lifetime_ps": 32, "percent_of_heat_capacity_that_carries_half_the_heat": 0.74}, "heat_carriers_along_the_best_direction": {"median_speed_km_per_s": 1.0, "median_lifetime_ps": 18, "percent_of_heat_capacity_that_carries_half_the_heat": 1.2}, "heat_carriers_along_the_worst_direction": {"median_speed_km_per_s": 0.94, "median_lifetime_ps": 46, "percent_of_heat_capacity_that_carries_half_the_heat": 0.24}, "frequency_below_which_heat_is_carried_cm-1": {"50%": 20, "90%": 70}, "percent_of_heat_by_frequency_cm-1": {"0 to 20": 48, "20 to 40": 27, "40 to 60": 11, "60 to 80": 5, "80 to 100": 2, "100 to 120": 2, "over 120": 4}, "percent_of_heat_by_branch": {"1": 25, "2": 24, "3": 24, "4": 3, "5": 3, "6": 3, "7 to 30": 18}, "modes_that_carry_the_most_heat": [{"branch": 3, "at": "q = (0, 0, 1/7)", "equivalent_wavevectors": 2, "frequency_cm-1": 12, "speed_km_per_s": 2.7, "lifetime_ps": 160, "percent_of_heat": 3.5}, {"branch": 3, "at": "q = (0, 1/15, 0)", "equivalent_wavevectors": 2, "frequency_cm-1": 15, "speed_km_per_s": 3.0, "lifetime_ps": 88, "percent_of_heat": 2.9}, {"branch": 3, "at": "q = (1/9, 0, 0)", "equivalent_wavevectors": 2, "frequency_cm-1": 13, "speed_km_per_s": 2.4, "lifetime_ps": 120, "percent_of_heat": 2.4}, {"branch": 2, "at": "q = (0, 1/15, 1/7)", "equivalent_wavevectors": 4, "frequency_cm-1": 11, "speed_km_per_s": 1.6, "lifetime_ps": 160, "percent_of_heat": 2.4}, {"branch": 3, "at": "q = (1/9, 1/15, 0)", "equivalent_wavevectors": 4, "frequency_cm-1": 20, "speed_km_per_s": 2.6, "lifetime_ps": 46, "percent_of_heat": 1.9}, {"branch": 2, "at": "q = (1/9, 1/15, 0)", "equivalent_wavevectors": 4, "frequency_cm-1": 12, "speed_km_per_s": 1.5, "lifetime_ps": 130, "percent_of_heat": 1.8}, {"branch": 1, "at": "q = (1/9, 0, 0)", "equivalent_wavevectors": 2, "frequency_cm-1": 8, "speed_km_per_s": 1.6, "lifetime_ps": 190, "percent_of_heat": 1.6}, {"branch": 3, "at": "q = (0, 1/15, 1/7)", "equivalent_wavevectors": 4, "frequency_cm-1": 19, "speed_km_per_s": 2.8, "lifetime_ps": 34, "percent_of_heat": 1.6}], "heat_capacity_weighted_anharmonic_linewidth_percent_of_frequency": 2.1, "cubic_forces_at_classical_thermal_displacements_percent_of_harmonic": 21, "four_phonon_percent_of_heat_carrying_phonons_scattering": 7, "tunnelling_percent_of_conductivity": 6}, "ground_state": {"method": "r²SCAN+rVV10", "program": "dft", "energy_above_hull_meV_per_atom": 32, "magnetic_order": "none"}, "notes_on_the_results": {"notes": ["The direction of the lowest principal value lies 33° from a.", "The conductivity would be 8% higher without four-phonon scattering, and 1% lower in the relaxation-time approximation.", "Our own correction for the longest sound waves, which phono3py's mesh samples poorly, gives 13% of the conductivity.", "The grains' walls are taken to scatter every phonon. The conductivity in grains includes 0.08 W/(m K) of tunnelling, which was calculated again with the walls' scattering added to the modes' widths. The values by axis within one grain include tunnelling.", "Tunnelling isn't calculated again for the mean values without four-phonon scattering and with one isotope of each element, but is held at 0.08 W/(m K).", "By the fitted force constants, the lowest optical mode at Γ is 35 cm⁻¹, with 59% of its kinetic energy on Bi and 39% on Te (33% on Te2); and the lowest mode of the waves that double the cell, at q = (1/2, 0, 1/2), is 19 cm⁻¹, moving the atoms mostly along b, with 54% of its kinetic energy on Bi and 40% on Te (23% on Te2). Under 40 cm⁻¹ the fit can be off by tens of cm⁻¹, and can hide a weak instability. A mode can be low because its atoms are heavy, so these shares needn't show which atom is held most loosely.", "A separate calculation of its harmonic spectrum, by frozen waves, found no imaginary mode at its own wavevectors.", "The remaining notes are on the crystal's structure and ground state.", "Another structure of this formula, one from the Materials Project in space group R3m, lies 6 meV per atom below the crystal."]}, "run_times": {"this_property": ["Drawing of randomly displaced supercells: 2 s on 4 vCPUs (AMD EPYC).", "r²SCAN+rVV10 single point, 146 runs: from 6 s (30 atoms, 8 k-points) to 65 s (50 atoms, 2×2×2 k-mesh) on 16 vCPUs, summing to 39 min.", "r²SCAN DFPT permittivity and Born charges with their ground state (10 atoms, 72 k-points, 270-point k-mesh for the density and further k-points of its own for the field's response): 2.5 min on 16 vCPUs (Intel Xeon).", "phono3py and FourPhonon, phonon Boltzmann transport with three-phonon scattering and randomly sampled four-phonon processes, after a fit of force constants to given forces (10 atoms, 945 three-phonon q-points): 5.9 min on 16 vCPUs (Intel Xeon).", "Together these used 13 vCPU-hours."]}}